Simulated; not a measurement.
{"formula": "FeSb4O12", "space_group": "P1", "property": "Bader charges", "method": {"name": "r²SCAN+U (U = 2.5 eV on Fe), with Bader's analysis of the density", "program": "our DFT code", "known_error": "In our tests on over 100 crystals, our DFT code's and VASP's mean charges of an element differed by 0.01 e in the median, and by about 0.3 e at most, in perchlorates, where our DFT code's match a calculation with all the electrons."}, "notes": ["Sites are numbered by element in the order of the structure's list, and are given only where an element's atoms differ by 0.05 e or more.", "A Bader charge is not an oxidation state: in a salt it's usually smaller, and in an alloy it also counts how the atoms share the space.", "Our own script averages the atoms' charges, and gives any maximum of the density on a bond between two like atoms of a non-metal or metalloid to those atoms.", "The values leave out spin–orbit coupling.", "The remaining notes are on the crystal's structure and ground state.", "In our tests on oxides, the gap in r²SCAN with a U missed measured ones by 0.5 eV on average, and was about as often too wide as too narrow.", "r²SCAN+U can choose the wrong magnetic order, or give one to a crystal that really has none."], "values": {"mean_charges_e": {"Fe": 1.91, "Sb": 3.14, "O": -1.2}, "charges_of_unlike_sites_e": {"O1": -1.24, "O2": -1.26, "O3": -1.25, "O4": -0.75, "O5": -1.24, "O6": -1.27, "O7": -1.24, "O8": -1.22, "O9": -1.24, "O10": -1.25, "O11": -1.27, "O12": -1.22}, "mean_basin_volumes_Å3": {"Fe": 7.8, "Sb": 9.0, "O": 13.5}}, "structure": {"cell": {"a": 5.125, "b": 5.425, "c": 7.436, "alpha": 85.14, "beta": 89.83, "gamma": 88.48}, "sites": [["Fe", "1a", 0.0037, 0.004, 0.0031], ["Sb", "1a", 0.0041, 0.5937, 0.7847], ["Sb", "1a", 0.4927, 0.1238, 0.2956], ["Sb", "1a", 0.5003, 0.1108, 0.7778], ["Sb", "1a", 0.971, 0.5799, 0.3016], ["O", "1a", 0.1048, 0.6335, 0.0491], ["O", "1a", 0.1777, 0.9247, 0.7584], ["O", "1a", 0.1577, 0.2688, 0.3536], ["O", "1a", 0.3061, 0.782, 0.357], ["O", "1a", 0.3251, 0.4282, 0.7287], ["O", "1a", 0.3586, 0.111, 0.041], ["O", "1a", 0.627, 0.0991, 0.5374], ["O", "1a", 0.6531, 0.4361, 0.2262], ["O", "1a", 0.7174, 0.8194, 0.8676], ["O", "1a", 0.806, 0.9233, 0.2258], ["O", "1a", 0.8168, 0.2863, 0.8692], ["O", "1a", 0.8632, 0.6153, 0.5452]], "relaxed_in": "r²SCAN+U (U = 2.5 eV on Fe)", "starting_structure": "a calculated one from the Alexandria database"}, "ground_state": {"method": "r²SCAN+U", "program": "our DFT code", "energy_above_hull_meV_per_atom": 114, "magnetic_order": "antiferromagnetic"}, "run_times": {"this_property": ["Our DFT code, r²SCAN+U single point with Bader charges (34 atoms, 96 k-points, spin-polarised): 2.1 min on 16 vCPUs (AMD EPYC)."]}}